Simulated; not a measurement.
{"formula": "TiV2Ru", "space_group": "F-43m", "property": "relaxed structure and formation energy", "method": {"name": "r²SCAN", "program": "dft", "known_error": "On magnetic metals in our tests, it missed measured formation enthalpies by 0.08 eV per atom and volumes by 2% on average. Its competing phases and elements may have used any of our builds. Put on one zero, their energies agreed within 0.13 meV per atom in nine of ten, but about one magnetic run in fifty ended in another state."}, "notes": ["A learned potential took the relaxation's first steps, and DFT finished it. No distortion of lower symmetry was looked for, except any that an order of spins or orbitals brings, so the crystal may be unstable against one.", "The hull is built from a list of measured and predicted phases of these elements, in the same method. Most of those were relaxed by a learned potential and then loosely by DFT, which in a few left the potential's cell as it was.", "In our tests the cohesive energies of 22 transition metals missed by 0.4 eV per atom on average, and a compound carries its elements' errors in proportion.", "The states at the Fermi level are averaged over about 0.1 eV.", "A label such as V1 counts that element's sites, in the structure's order.", "The formation energy is relative to ω-Ti (lower in r²SCAN than its usual form), bcc V and hcp Ru.", "Our list of phases has no other structure of this formula, so none was compared.", "r²SCAN can give a metal moments that are too large, or that the real one lacks, and can choose the wrong order.", "r²SCAN's large moments on V made several metals' volumes over 5% too large in our tests."], "structure": {"cell": {"a": 6.094}, "sites": [["Ti", "4a", 0, 0, 0], ["V", "4b", 0.5, 0.5, 0.5], ["V", "4c", 0.25, 0.25, 0.25], ["Ru", "4d", 0.75, 0.75, 0.75]], "relaxed_in": "r²SCAN", "before_relaxation": {"source": "a calculated one from the Open Quantum Materials Database", "space_group": "F-43m", "cell": {"a": 6.049}, "sites": [["Ti", "4a", 0, 0, 0], ["V", "4b", 0.5, 0.5, 0.5], ["V", "4c", 0.25, 0.25, 0.25], ["Ru", "4d", 0.75, 0.75, 0.75]]}}, "values": {"formation_energy_eV_per_atom": -0.343, "energy_above_hull_meV_per_atom": 76, "cohesive_energy_eV_per_atom": 5.42, "band_gap_eV": 0.0, "states_at_fermi_level_per_eV_per_atom": 0.73, "unenhanced_sommerfeld_coefficient_mJ_per_K2_per_mol_of_atoms": 1.73, "density_g_per_cm3": 7.36, "volume_Å3_per_atom": 14.14, "magnetic_order": "ferrimagnetic", "kind_of_order_is_decided_in_this_method": true, "net_moment_μB_per_formula_unit": 1.6, "dimensions_of_bonding": 3, "is_polar": false, "nearest_neighbours_Å": {"Ti–Ru": 2.64, "Ti–V": 2.64, "V–V": 2.64}, "neighbours": {"Ti": "10 V (4 at 2.64 and 6 at 3.05 Å) and 4 Ru at 2.64 Å", "V1": "4 V at 2.64 Å, 4 Ru at 2.64 Å and 6 Ti at 3.05 Å", "V2": "4 V at 2.64 Å, 4 Ti at 2.64 Å and 6 Ru at 3.05 Å", "Ru": "4 Ti at 2.64 Å and 10 V (4 at 2.64 and 6 at 3.05 Å)"}, "lowest_mixture_of_other_formulas": [{"formula": "V7Ru", "space_group": "I4/mmm", "share_of_atoms": 0.444, "formation_energy_eV_per_atom": -0.198, "structure_is_from": "Alexandria"}, {"formula": "TiRu", "space_group": "Pm-3m", "share_of_atoms": 0.278, "formation_energy_eV_per_atom": -0.839, "structure_is_from": "the Materials Project"}, {"formula": "Ti2V2Ru", "space_group": "I4/mmm", "share_of_atoms": 0.278, "formation_energy_eV_per_atom": -0.356, "structure_is_from": "Alexandria"}], "energy_above_that_mixture_meV_per_atom": 76}, "run_times": {"relaxation_and_ground_state": ["The learned potential PET-OMat, first guess at the structure, which DFT may not use (4 atoms): 8 s on 4 vCPUs (Intel Xeon).", "r²SCAN single point (4 atoms, 6×6×6 k-mesh, spin-polarised): 12 s on 4 vCPUs (Intel Xeon).", "r²SCAN relaxation (4 atoms, 9×9×9 k-mesh, spin-polarised, 5 steps): 19 s on 4 vCPUs (Intel Xeon).", "r²SCAN relaxation (4 atoms, 16×16×16 k-mesh, spin-polarised, 5 steps): 12 s on 16 vCPUs (Intel Xeon).", "r²SCAN single point, 8 runs (light settings): from 6 s (4 atoms, 9×9×9 k-mesh) to 52 s (16 atoms, 256 k-points, spin-polarised) on 4 vCPUs (Intel Xeon), summing to 2.7 min.", "r²SCAN single point (16 atoms, 256 k-points, spin-polarised, light settings): 17 s on 16 vCPUs (Intel Xeon).", "r²SCAN single point with band energies (4 atoms, 16×16×16 k-mesh, bands at 132 k-points, spin-polarised): 56 s on 4 vCPUs (Intel Xeon).", "Together these used 25 vCPU-minutes."]}}